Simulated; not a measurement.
{"fragment": "Cl", "formula": "Cl", "face": "Rh(111)", "about": "Part of a network of reactions for the thermal atomic layer deposition of Rh on itself. The slab was cut from the crystal at rev-vdW-DF2's lattice (a = 3.811 Å), and is 6.6 Å thick, with its lowest 50% of atoms held. In rev-vdW-DF2's tests of this slab with Cl, CO and an adatom, a finer k-mesh than the energies' moved an energy of adsorption by up to 0.01 eV (0.6%), a wider cell (where the site was the same) by 0.04 eV (2.1%), and more held layers by 0.06 eV (3.0%), where the percentages are of those energies' mean size. The clean slab has no moment in rev-vdW-DF2, but r²SCAN+rVV10 has a magnetic state that is 3 meV an atom lower, which isn't used.", "method": "Plane-wave PAW DFT. rev-vdW-DF2 made the structures and vibrations, from starts that learned potentials proposed, and r²SCAN+rVV10, optB88-vdW and RPBE are single points on those structures. optB88-vdW is close kin to rev-vdW-DF2, so their agreement shows little, and RPBE has no dispersion, so it binds large fragments too weakly. A star marks what is adsorbed. Each fragment is alone in its cell on a clean face, where a film that grows is crowded and rough. Energies are electronic, with no zero-point energy unless they say so. The slab is Rh64, with its lowest 32 atoms held, in a cell of 1.01 nm² by 22.5 Å, with a dipole correction. Its k-mesh is 2×2 shifted for structures and 3×3 shifted for energies, which are extrapolated from a Gaussian smearing of 0.2 eV. Each energy had a search for lower electronic states. rev-vdW-DF2's also tested for a magnet, and the other methods have spin only where it found one. Free molecules and solids were relaxed in rev-vdW-DF2 too, in cells and meshes of their own, and each method has one cutoff for them and the slab. Atoms count as bonded within 1.22 times the sum of their covalent radii plus 0.1 Å, and hollows of different stacking aren't told apart. Wavenumbers are with the slab held still, so by the reduced mass the stretch of a bond to one of its atoms is too low, by up to about half where that atom is much the lighter.", "search": "The learned potential PET-MAD relaxed 32 starts, which were made by docking it at random sites. Another learned potential relaxed 48 more starts. DFT relaxed 3 of the proposed structures.", "known_errors": ["Against 9 binding energies of H, O and small molecules on Ru, Rh and Ir, derived from measurements, the mean absolute error was 0.33 eV (29% of the mean size) in rev-vdW-DF2, 0.49 (43%) in r²SCAN+rVV10, 0.33 (29%) in optB88-vdW and 0.29 (25%) in RPBE. In rev-vdW-DF2, all of them were too strong. RPBE's error is mostly that of NH₃ and two alkanes, which it binds too weakly or not at all. In rev-vdW-DF2, 7 differences between them of over 0.2 eV (0.61 on average) were 25% off, and 100% had the right sign. So rev-vdW-DF2 missed our pass mark (0.2 eV and 25%, with differences under 50% off and 85% right in sign). Trends between faces are barely tested. No measured case had a halogen, a precursor or a large ligand, or was on Mo or a compound.", "A random 75 early fragments were searched again, about three times as hard and from another seed. In rev-vdW-DF2 that found a state over 0.1 eV lower (3% of a mean formation energy) in 6 of them, by at most 0.8 eV. The larger ones among them had had about 50 to 65 starts on PET-MAD, where later ones have 112."], "adsorption_energy_eV": {"reaction": "Cl(g) → Cl*", "unpaired_electrons_in_the_gas": 1, "rev-vdW-DF2": -3.6, "r²SCAN+rVV10": -3.81, "optB88-vdW": -3.52, "RPBE": -2.95, "range": "0.86 eV, 25% of their mean size (0.29 eV without RPBE)", "signs": "agree"}, "formation_energy_eV": {"reaction": "HCl(g) → Cl* + 0.5 H2(g)", "rev-vdW-DF2": -1.33, "r²SCAN+rVV10": -1.54, "optB88-vdW": -1.32, "RPBE": -0.75, "range": "0.79 eV, 64% of their mean size (0.22 eV without RPBE)", "signs": "agree"}, "desorption": {"about": "Whole, by detailed balance with an ideal gas, assuming that every collision sticks with no barrier, on 15 sites a nm². It may react sooner. The adsorbate's atoms vibrate harmonically on a rigid slab, with imaginary modes and those under 50 cm⁻¹ raised to that, which understates the entropy of what is loosely bound.", "°C": [200, 300, 400], "rev-vdW-DF2_zero_point_change_on_adsorbing_eV": 0.03, "free_energy_of_adsorption_at_10_Pa_eV": {"rev-vdW-DF2": [-2.59, -2.38, -2.17], "r²SCAN+rVV10": [-2.8, -2.59, -2.38], "optB88-vdW": [-2.5, -2.29, -2.09], "RPBE": [-1.94, -1.73, -1.52]}, "log10_rate_constant_per_s": {"rev-vdW-DF2": [-23.4, -16.8, -12.2], "r²SCAN+rVV10": [-25.6, -18.7, -13.7], "optB88-vdW": [-22.5, -16.1, -11.6], "RPBE": [-16.5, -11.1, -7.3], "range": [9.1, 7.6, 6.4], "range_without_RPBE": [3.1, 2.6, 2.1]}}, "in_rev-vdW-DF2": {"bonded": "Cl to 3 Rh", "bonds_to_the_slab_Å": {"Cl1–Rh(s)": [2.42, 2.43, 2.43]}, "bader_charge_e": -0.36, "work_function_eV": {"clean": 5.43, "with_it": 5.37}, "d_band_centre_of_the_bonded_atoms_when_clean_eV": -1.77, "largest_move_of_a_slab_atom_Å": 0.06, "wavenumbers_cm-1": "131 136 232", "poses_and_their_eV_above_it_on_the_structures_mesh": [["Cl to 3 Rh", 0.0], ["Cl to 3 Rh", 0.1]], "structure_Å": "Cl1 0.00 0.00 1.86; Rh(s) -1.38 0.80 0.04; Rh(s) 0.01 -1.61 0.03; Rh(s) 1.40 0.79 0.03"}, "run_times": ["a search for a fragment's poses with the learned potential PET-MAD (65 atoms): 40 s on 16 vCPUs (AMD EPYC).", "relaxations with a learned potential, and not DFT (65 atoms): 4 s on one shared H100.", "rev-vdW-DF2 relaxation of a slab, 4 runs (64 to 65 atoms): 27 to 100 s each on 16 vCPUs (AMD EPYC, Intel Xeon).", "rev-vdW-DF2 single point on a slab, with a search for lower electronic states, 3 runs (64 to 65 atoms): 21 to 254 s each on 16 vCPUs (AMD EPYC).", "r²SCAN+rVV10 single point on a slab, with a search for lower electronic states, 2 runs (64 to 65 atoms): 103 to 107 s each on 16 vCPUs (AMD EPYC).", "optB88-vdW single point on a slab, with a search for lower electronic states, 2 runs (64 to 65 atoms): 41 to 43 s each on 16 vCPUs (AMD EPYC).", "RPBE single point on a slab, with a search for lower electronic states, 2 runs (64 to 65 atoms): 25 to 26 s each on 16 vCPUs (AMD EPYC).", "rev-vdW-DF2 force constants of an adsorbate by finite differences in the DFT code (65 atoms): 73 s on 16 vCPUs (AMD EPYC)."]}